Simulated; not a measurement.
{"formula": "V2O5", "space_group": "C2/m", "property": "point defect", "of": {"defect": "Ti on V's site"}, "method": {"name": "HSE06 supercell at one k-point, with the atoms held where r²SCAN+rVV10 left them after a search in PBEsol, and corrected for its size", "program": "VASP 6.6.1, with our DFT code for the band gap and the permittivities, and pydefect 0.10.1 for the correction", "known_error": "Only two deep acceptors' levels were checked, which were 0.06 and 0.13 eV deeper than measured."}, "notes": ["Charges from +3 to −1 were calculated, in a supercell of 70 atoms whose images lie 10.4 Å apart. There, at one mean-value k-point, away from Γ, VASP relaxed 17 defect structures with PBEsol, and then, with r²SCAN+rVV10, the best at each charge that the defect held. A relaxation stops, often at its first step in the second functional, once it is predicted to gain under 4 meV more in the first or 8 meV in the second, and that gain is counted. One that runs out of steps may have up to 50 meV left. The size correction (after Kumagai and Oba) uses a static permittivity of 5 to 25 by axis.", "Where Ti has a partly filled d or f shell, its levels are less sure, since its structures and spins are r²SCAN's, and a hybrid too can misplace such a shell.", "This Ti has no valence electron left to give once the defect's charge is −1, so at +1 the further holes are on the host's atoms, some of which may have formed a new bond. Only the nearest neighbours are listed, so longer bonds may be left out.", "In such a compound of V, HSE06's gap may be too wide as well as too narrow, and the levels' depths err with it.", "The remaining notes are on the crystal's structure and ground state.", "The gap in r²SCAN+rVV10 is typically 20 to 30% too narrow, by our tests."], "caution": "Some of these results are doubtful; see the notes after them.", "structure": {"cell": {"a": 11.509, "b": 3.539, "c": 4.241, "beta": 90.38}, "sites": [["V", "4i", 0.1483, 0, 0.1091], ["O", "2a", 0, 0, 0], ["O", "4i", 0.1467, 0, 0.4811], ["O", "4i", 0.3186, 0, 0.9988]], "relaxed_in": "r²SCAN+rVV10", "starting_structure": "a calculated one from the Materials Project"}, "values": {"host_band_gap_eV": 3.14, "stable_charges": [2, 1, -1], "transition_levels": [{"charges": "+2/+1", "above_valence_band_eV": 1.28, "below_conduction_band_eV": 1.85}, {"charges": "+1/-1", "above_valence_band_eV": 1.59, "below_conduction_band_eV": 1.54}]}, "ground_state": {"method": "r²SCAN+rVV10", "program": "our DFT code", "energy_above_hull_meV_per_atom": 15, "magnetic_order": "none"}, "notes_on_the_results": {"notes": ["VASP then ran HSE06 on four of the defect's structures and on the perfect cell, with the atoms held. Those are the states that were stable in r²SCAN or might become so, and the hybrid hasn't tested any other charge. The valence-band top is the perfect cell's highest level, moved by r²SCAN's step from its k-point to the true top, and the gap of 3.1 eV is HSE06's by our DFT code.", "As the Fermi level rises through the gap, the defect's charge goes from +2 to +1, then −1. (+2/+1) lies 1.28 eV above the valence-band top and 1.85 eV below the conduction-band bottom. (+1/−1) lies 1.59 eV above the valence-band top and 1.54 eV below the conduction-band bottom. It takes more than one electron at once (negative U), and there the charge 0 lies 0.38 eV higher.", "Counting from the valence-band top, the study from r²SCAN+rVV10's energies, in the same gap, has (+2/+1) at 1.13 eV; (+1/−1) at 1.45 eV.", "At a charge of −1, it has 4 O at 1.68 to 1.94 Å, where V had 4 O at 1.58 to 1.87 Å. At a charge of +1, it has 6 O at 1.87 to 1.95 Å, where V had 5 O at 1.58 to 2.02 Å, and lies 0.7 Å off the site, and one O atom has moved 1.4 Å off its site. At a charge of +2, with one unpaired electron and 89% of the atoms' spin on two O, it has 6 O at 1.85 to 2.10 Å, where V had 5 O at 1.58 to 2.02 Å, and lies 0.9 Å off the site, and one O atom has moved 1.4 Å off its site.", "At a charge of +2, HSE06 leaves a force of 0.9 eV/Å, net of any in the perfect cell, on an atom, so that state might gain up to some tenths of an eV by relaxing.", "The remaining notes are on the crystal's structure and ground state.", "The crystal's relaxation began in space group P-1 with 14 atoms in the primitive cell, and ended within 0.03 Å of the higher symmetry of space group C2/m.", "The crystal lies 15 meV per atom above another structure of this formula, one from our own calculations in space group P4/n."]}, "run_times": {"this_property": ["Our DFT code, r²SCAN single point, 2 runs (7 atoms): 4 s (120 k-points) and 8 s (480 k-points) on 4 vCPUs (AMD EPYC).", "Our DFT code, r²SCAN single point with band energies, 3 runs (7 atoms): from 4 s (192 k-points, bands at 4 k-points) to 7 s (120 k-points, bands at 165 k-points) on 4 vCPUs, summing to 16 s.", "Our DFT code, HSE06 single point with band energies (7 atoms, 120 k-points, bands at 3 k-points): 30 s on 16 vCPUs (AMD EPYC).", "Our DFT code, r²SCAN DFPT Γ-point phonons, permittivity and Born charges with their ground state (7 atoms, 200 k-points, further k-points of its own for the field's response): 40 s on 4 vCPUs (Intel Xeon 6975P-C).", "pydefect, finite-size charge corrections, 21 runs: 2 to 3 s each on 4 vCPUs, summing to 46 s.", "Its runs, timed or not, include those on the perfect crystal, and the semilocal search for the defect's structures."]}}